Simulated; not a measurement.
{"series": "Ti(C2H5)Cl3* + H* → TiCl3* + C2H6*, on the clean faces of conductors", "what_changes": "the face", "about": "These values are gathered from the members' own records, and the series may have further members that aren't given here. A pair of members is compared in the methods that have both. The methods disagree on it if two put it in opposite orders, each by more than any stated margin, and it's otherwise too close to tell if one is within that margin. Signs are counted likewise. A percentage is null where the mean size is within the margin. Agreement between methods doesn't show that they're right.", "quantities": [{"quantity": "the reaction's energy, in eV", "methods_and_checks": ["Plane-wave PAW DFT. rev-vdW-DF2 made the structures and vibrations, from starts that learned potentials proposed, and r²SCAN+rVV10, optB88-vdW and RPBE are single points on those structures. optB88-vdW is close kin to rev-vdW-DF2, so their agreement shows little, and RPBE has no dispersion, so it binds large fragments too weakly. A star marks what is adsorbed. Each fragment is alone in its cell on a clean face, where a film that grows is crowded and rough. Energies are electronic, with no zero-point energy unless they say so. Against 9 binding energies of H, O and small molecules on Ru, Rh and Ir, derived from measurements, the mean absolute error was 0.33 eV (29% of the mean size) in rev-vdW-DF2, 0.49 (43%) in r²SCAN+rVV10, 0.33 (29%) in optB88-vdW and 0.29 (25%) in RPBE. In rev-vdW-DF2, all of them were too strong. RPBE's error is mostly that of NH₃ and two alkanes, which it binds too weakly or not at all. In rev-vdW-DF2, 7 differences between them of over 0.2 eV (0.61 on average) were 25% off, and 100% had the right sign. So rev-vdW-DF2 missed our pass mark (0.2 eV and 25%, with differences under 50% off and 85% right in sign). Trends between faces are barely tested. No measured case had a halogen, a precursor or a large ligand, or was on Mo or a compound. In all 26 whole reactions that were checked against tabulated enthalpies (of metal halides, carbonyls and RuO₄), all four methods put the way from the gaseous precursor to the film too far uphill, by a mean 1.6 to 1.9 eV a molecule (47% to 57% of the mean size). Their spread doesn't show this error, and how it's shared among the steps is unknown."], "members": [{"member": "Al₃Ti(110)", "note": "TiCl3* has a moment in r²SCAN+rVV10 that differs from rev-vdW-DF2's by over 2 μB, so that energy may include the slab's own magnetism.", "rev-vdW-DF2": -0.17, "r²SCAN+rVV10": -0.26, "optB88-vdW": -0.2, "RPBE": -0.76}, {"member": "γ-TiAl(110)", "note": "TiCl3* has a moment, but r²SCAN+rVV10 would make the whole slab a magnet. So that method ran without spin, and its energy includes rev-vdW-DF2's change with spin, of -0.01 eV. TiCl3* has a moment in RPBE that differs from rev-vdW-DF2's by over 2 μB, so that energy may include the slab's own magnetism.", "rev-vdW-DF2": 0.24, "r²SCAN+rVV10": 0.34, "optB88-vdW": 0.22, "RPBE": -0.36}], "agreement": {"margin": 0.05, "all methods but RPBE": {"on_each_member's_sign": {"agree": 2, "disagree": 0}, "on_each_pair's_order": {"agree": 1, "disagree": 0}}, "all methods": {"on_each_member's_sign": {"agree": 1, "disagree": 1}, "on_each_pair's_order": {"agree": 1, "disagree": 0}}, "r²SCAN+rVV10 against rev-vdW-DF2": {"on_each_member's_sign": {"agree": 2, "disagree": 0}, "on_each_pair's_order": {"agree": 1, "disagree": 0}, "mean_difference": 0.005, "mean_absolute_difference_as_percent_of_the_mean_size": 46.3, "mean_absolute_difference_in_changes_between_members_as_percent_of_their_mean_size": 46.3}, "optB88-vdW against rev-vdW-DF2": {"on_each_member's_sign": {"agree": 2, "disagree": 0}, "on_each_pair's_order": {"agree": 1, "disagree": 0}, "mean_difference": -0.025, "mean_absolute_difference_as_percent_of_the_mean_size": 12.2, "mean_absolute_difference_in_changes_between_members_as_percent_of_their_mean_size": 2.4}, "RPBE against rev-vdW-DF2": {"on_each_member's_sign": {"agree": 1, "disagree": 1}, "on_each_pair's_order": {"agree": 1, "disagree": 0}, "mean_difference": -0.595, "mean_absolute_difference_as_percent_of_the_mean_size": 290.2, "mean_absolute_difference_in_changes_between_members_as_percent_of_their_mean_size": 2.4}}}, {"quantity": "the barrier, as the rise from the reactants to the highest of them, the top and the products, in eV", "methods_and_checks": ["Plane-wave PAW DFT. rev-vdW-DF2 made the structures and vibrations, from starts that learned potentials proposed, and r²SCAN+rVV10, optB88-vdW and RPBE are single points on those structures. optB88-vdW is close kin to rev-vdW-DF2, so their agreement shows little, and RPBE has no dispersion, so it binds large fragments too weakly. A star marks what is adsorbed. Each fragment is alone in its cell on a clean face, where a film that grows is crowded and rough. Energies are electronic, with no zero-point energy unless they say so. Against 15 barriers of small molecules on Ru, Rh, Ir and NiAl, derived from measurements (three are those of functionals that match molecular beams, one of them RPBE), the mean absolute error was 0.41 eV (46% of the mean size) in rev-vdW-DF2, 0.50 (55%) in r²SCAN+rVV10, 0.35 (39%) in optB88-vdW and 0.16 (18%) in RPBE. On average rev-vdW-DF2 put the 7 from the gas 0.56 eV (77%) too low, the 5 splittings on the surface 0.29 eV (31%) too low and the 3 recombinations 0.28 eV (22%) too high. In rev-vdW-DF2, 29 differences between them of over 0.2 eV (0.87 on average) were 58% off, and 86% had the right sign. So rev-vdW-DF2 missed our pass mark (0.2 eV and 25%, with differences under 50% off and 85% right in sign). RPBE met it. Trends between faces are barely tested. No measured case had a halogen, a precursor or a large ligand, or was on Mo or a silicide. In all 26 whole reactions that were checked against tabulated enthalpies (of metal halides, carbonyls and RuO₄), all four methods put the way from the gaseous precursor to the film too far uphill, by a mean 1.6 to 1.9 eV a molecule (47% to 57% of the mean size). Their spread doesn't show this error, and how it's shared among the steps is unknown."], "members": [{"member": "Al₃Ti(110)", "note": "TiCl3* has a moment in r²SCAN+rVV10 that differs from rev-vdW-DF2's by over 2 μB, so that energy may include the slab's own magnetism.", "rev-vdW-DF2": 0.84, "r²SCAN+rVV10": 0.85, "optB88-vdW": 0.82, "RPBE": 0.59}, {"member": "γ-TiAl(110)", "note": "TiCl3* has a moment, but r²SCAN+rVV10 would make the whole slab a magnet. So that method ran without spin, and its energy includes rev-vdW-DF2's change with spin, of -0.01 eV. TiCl3* has a moment in RPBE that differs from rev-vdW-DF2's by over 2 μB, so that energy may include the slab's own magnetism. ", "rev-vdW-DF2": 1.33, "r²SCAN+rVV10": 1.4, "optB88-vdW": 1.31, "RPBE": 1.12}], "agreement": {"margin": 0.05, "all methods but RPBE": {"on_each_member's_sign": {"agree": 2, "disagree": 0}, "on_each_pair's_order": {"agree": 1, "disagree": 0}}, "all methods": {"on_each_member's_sign": {"agree": 2, "disagree": 0}, "on_each_pair's_order": {"agree": 1, "disagree": 0}}, "r²SCAN+rVV10 against rev-vdW-DF2": {"on_each_member's_sign": {"agree": 2, "disagree": 0}, "on_each_pair's_order": {"agree": 1, "disagree": 0}, "mean_difference": 0.04, "mean_absolute_difference_as_percent_of_the_mean_size": 3.7, "mean_absolute_difference_in_changes_between_members_as_percent_of_their_mean_size": 12.2}, "optB88-vdW against rev-vdW-DF2": {"on_each_member's_sign": {"agree": 2, "disagree": 0}, "on_each_pair's_order": {"agree": 1, "disagree": 0}, "mean_difference": -0.02, "mean_absolute_difference_as_percent_of_the_mean_size": 1.8, "mean_absolute_difference_in_changes_between_members_as_percent_of_their_mean_size": 0.0}, "RPBE against rev-vdW-DF2": {"on_each_member's_sign": {"agree": 2, "disagree": 0}, "on_each_pair's_order": {"agree": 1, "disagree": 0}, "mean_difference": -0.23, "mean_absolute_difference_as_percent_of_the_mean_size": 21.2, "mean_absolute_difference_in_changes_between_members_as_percent_of_their_mean_size": 8.2}}}]}